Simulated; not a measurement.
{"formula": "NaVMoO6", "space_group": "Cm", "property": "spin–orbit splittings at the band edges", "method": {"name": "r²SCAN with spin–orbit coupling", "program": "dft", "known_error": "In our tests on 11 semiconductors with no atom heavier than tellurium, r²SCAN's split-off energies were typically 5% under the measured ones (in Carrier and Wei, arXiv:cond-mat/0403409), while its gaps are usually too narrow, and its spin splittings have had only one test against measurement (Sakano et al., arXiv:1205.3005)."}, "notes": ["The bands, and so the gap, were made self-consistent with spin–orbit coupling, with no atom moved.", "Coordinates of k are in the reciprocal axes of the conventional cell.", "The remaining notes are on the crystal's structure and ground state.", "In a chromate or an alkali metal's vanadate, the gap in r²SCAN can be too wide, as four were by 15 to 23% in our tests."], "caution": "The crystal's structure or ground state is in some doubt; see the notes after the results.", "values": {"r²SCAN_gap_without_the_coupling_eV": 3.14, "r²SCAN_gap_with_the_coupling_eV": 3.11, "valence_top_at": "zone-boundary point k = (0.5, 0.5, −0.5)", "conduction_bottom_at": "near k = (0.64, 0.39, 0.31)", "valence_spin_splitting_meV": 0, "valence_spin_splitting_coefficient_α_eV_Å": "under 0.05", "conduction_spin_splitting_meV": 65}, "structure": {"cell": {"a": 9.442, "b": 3.645, "c": 7.236, "beta": 111.58}, "sites": [["Na", "2a", 0, 0, 0], ["V", "2a", 0.1964, 0, 0.6661], ["Mo", "2a", 0.8253, 0, 0.3858], ["O", "2a", 0.0303, 0, 0.6964], ["O", "2a", 0.3187, 0, 0.4658], ["O", "2a", 0.3257, 0, 0.8871], ["O", "2a", 0.6753, 0, 0.1629], ["O", "2a", 0.707, 0, 0.5875], ["O", "2a", 0.9815, 0, 0.3162]], "relaxed_in": "r²SCAN", "starting_structure": "a calculated one from the Materials Project"}, "ground_state": {"method": "r²SCAN", "program": "dft", "energy_above_hull_meV_per_atom": 9, "magnetic_order": "none"}, "notes_on_the_results": {"notes": ["Without the coupling, neither edge is a threefold level that lies clear of the other bands, so no split-off energy is given.", "Spins at the valence edge: the band's two branches lie within 1 meV of each other. Near the zone-boundary point k = (0.5, 0.5, −0.5) they have no splitting that is linear in k, or one with a coefficient under 0.05 eV Å. The fit gives about 0.011, which is too small to be resolved here.", "Spins at the conduction edge: the band's two branches lie 65 meV apart. The edge is a valley away from the k-points at which time reversal makes them meet, so it has no linear coefficient.", "The remaining notes are on the crystal's structure and ground state.", "The crystal lies 9 meV per atom above another structure of this formula, one from our own calculations in space group P-1."]}, "run_times": {"this_property": ["r²SCAN+SOC single point with band energies (9 atoms, 100 k-points, with a search for the band edges over many further k-points): 17 s on 16 vCPUs (AMD EPYC)."]}}